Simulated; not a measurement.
{"formula": "ZrPdPt2", "space_group": "P4/mmm", "property": "relaxed structure and formation energy", "method": {"name": "r²SCAN", "program": "our DFT code", "known_error": "On alloys and other crystals with few anions or none in our tests, it missed measured formation enthalpies by 0.05 eV per atom and volumes by 1.5% on average. Its competing phases and elements may have used any of our builds. Put on one zero, their energies agreed within 0.13 meV per atom in nine of ten, but about one magnetic run in fifty ended in another state."}, "notes": ["A learned potential took the relaxation's first steps, and DFT finished it. No distortion of lower symmetry was looked for, except any that an order of spins or orbitals brings, so the crystal may be unstable against one.", "The values with spin–orbit coupling rest on a further run, with no atom moved. All the others leave it out. In our tests on six compounds, our DFT code and VASP differed by 0.01 eV per atom on average in the coupling's effect on the formation energy.", "The hull is built from a list of measured and predicted phases of these elements, in the same method. Most of those were relaxed by a learned potential and then loosely by DFT, which in a few left the potential's cell as it was.", "In our tests the cohesive energies of 22 transition metals missed by 0.4 eV per atom on average, and a compound carries its elements' errors in proportion.", "The states at the Fermi level are averaged over about 0.1 eV.", "The formation energy is relative to ω-Zr (lower in r²SCAN than its usual form), fcc Pd (ferromagnetic in r²SCAN, unlike the real metal; the moments lower that metal by about 10 meV per Pd atom) and fcc Pt.", "Our list of phases has no other structure of this formula, so none was compared."], "values": {"formation_energy_eV_per_atom": -1.035, "energy_above_hull_meV_per_atom": 0, "cohesive_energy_eV_per_atom": 6.32, "band_gap_eV": 0.0, "states_at_fermi_level_per_eV_per_atom": 0.13, "unenhanced_sommerfeld_coefficient_mJ_per_K2_per_mol_of_atoms": 0.31, "density_g_per_cm3": 15.1, "volume_Å3_per_atom": 16.16, "magnetic_order": "none", "formation_energy_with_spin_orbit_eV_per_atom": -1.014, "band_gap_with_spin_orbit_eV": 0.0, "states_at_fermi_level_with_spin_orbit_per_eV_per_atom": 0.12, "dimensions_of_bonding": 3, "is_polar": false, "nearest_neighbours_Å": {"Pd–Pt": 2.83, "Zr–Pt": 2.83}, "neighbours": {"Zr": "8 Pt at 2.83 Å and 4 Pd at 2.85 Å [cuboctahedron]", "Pd": "8 Pt at 2.83 Å and 4 Zr at 2.85 Å [cuboctahedron]", "Pt": "4 Zr at 2.83 Å, 4 Pd at 2.83 Å and 4 Pt at 2.85 Å [cuboctahedron]"}, "shortest_distances_of_other_pairs_Å": {"Zr–Zr": 3.99, "Pd–Pd": 3.99}, "lowest_mixture_of_other_formulas": [{"formula": "ZrPt3", "space_group": "P6_3/mmc", "share_of_atoms": 0.5, "formation_energy_eV_per_atom": -1.119, "structure_is_from": "the Materials Project"}, {"formula": "ZrPd2Pt", "space_group": "Cmcm", "share_of_atoms": 0.5, "formation_energy_eV_per_atom": -0.946, "structure_is_from": "OQMD"}], "energy_above_that_mixture_meV_per_atom": -3}, "structure": {"cell": {"a": 4.027, "c": 3.987}, "sites": [["Zr", "1a", 0, 0, 0], ["Pd", "1c", 0.5, 0.5, 0], ["Pt", "2e", 0, 0.5, 0.5]], "relaxed_in": "r²SCAN", "before_relaxation": {"source": "a calculated one from the Open Quantum Materials Database", "space_group": "P4/mmm", "cell": {"a": 4.059, "c": 4.01}, "sites": [["Zr", "1a", 0, 0, 0], ["Pd", "1c", 0.5, 0.5, 0], ["Pt", "2e", 0, 0.5, 0.5]]}}, "notes_on_the_results": {"notes": ["The relaxed crystal is itself among the listed phases, one from OQMD.", "No lower state came from starting with parallel spins.", "Its electrons could fill whole bands, but these overlap the next by at least 1.97 eV."]}, "run_times": {"relaxation_and_ground_state": ["The learned potential PET-MAD, first guess at the structure, which DFT may not use (4 atoms): 11 s on 4 vCPUs (Intel Xeon).", "Our DFT code, r²SCAN single point, 4 runs (4 atoms): from 6 s (490 k-points, light settings) to 9 s (490 k-points, spin-polarised, light settings) on 4 vCPUs (AMD EPYC), summing to 28 s.", "Our DFT code, r²SCAN relaxation (4 atoms, 588 k-points, 4 steps): 11 s on 4 vCPUs (AMD EPYC).", "Our DFT code, r²SCAN relaxation (4 atoms, 3,168 k-points, 4 steps): 12 s on 16 vCPUs (AMD EPYC).", "Our DFT code, r²SCAN single point with band energies (4 atoms, 686 k-points, bands at 307 k-points): 10 s on 4 vCPUs (AMD EPYC).", "Our DFT code, r²SCAN single point with density of states (4 atoms, 2,000 k-points): 16 s on 4 vCPUs (AMD EPYC).", "Our DFT code, r²SCAN+SOC single point with density of states (4 atoms, 2,000 k-points): 19 s on 16 vCPUs (AMD EPYC).", "Together these used 13 vCPU-minutes."]}}